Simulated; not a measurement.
{"series": "Rh on W's site in different crystals", "what_changes": "the host, in order of its band gap", "about": "These values are gathered from the members' own records, and the series may have further members that aren't given here. A pair of members is compared in the methods that have both. The methods disagree on it if two put it in opposite orders, each by more than any stated margin, and it's otherwise too close to tell if one is within that margin. Signs are counted likewise. A percentage is null where the mean size is within the margin. Agreement between methods doesn't show that they're right.", "quantities": [{"quantity": "the donor level, at which it stops being positive, in eV below the conduction-band bottom", "methods_and_checks": ["Each member is one guest atom in a supercell at one k-point, corrected for the cell's size, and usually by a larger cell in r²SCAN, which in narrow gaps has four. With VASP its structures were searched for in PBEsol and relaxed in r²SCAN, with rVV10 where that is named. The hybrids HSE06 and DD-RSH-CAM, in our DFT code, start mainly from those and from each other's, and r²SCAN's levels are set against HSE06's band edges, so the three aren't independent. Spin–orbit coupling is left out. Where an element has several sites, members may be on different ones. A value that isn't settled is left out, and the members' own records have further doubts. On 104 measured levels r²SCAN was 14% of the gap off on average, which passed our mark. It missed on 3d metals on a site and in Ge. On 105 measured levels HSE06 was 13% of the gap off on average, which passed our mark. It missed on 3d metals on a site, on interstitials and in Ge. On 98 measured levels DD-RSH-CAM was 16% of the gap off on average, which passed our mark. It missed on 3d metals on a site, on interstitials, in Ge, on single acceptors, on interstitial hydrogen and on 3d metals. The tests of the method as it's run here weren't blind: the calculation, and our rules for which values count, were refined after results on those cases had been seen, though nothing was fitted to them. In earlier blind tests against measurement, all three passed our mark on hydrogen and missed it on single donors, and r²SCAN passed it on 3d metals and missed it on single acceptors. A level in the gap is never negative, so the tally of signs says nothing here."], "members": [{"member": "WSe2 (P6_3/mmc)", "r²SCAN+rVV10": 0.91, "HSE06": 0.98, "DD-RSH-CAM": 0.98}, {"member": "WS2 (P6_3/mmc)", "r²SCAN+rVV10": 1.32, "HSE06": 1.46, "DD-RSH-CAM": 1.46}, {"member": "WO3 (P2_1/c)", "r²SCAN": 2.24, "HSE06": 2.35, "DD-RSH-CAM": 2.24}], "agreement": {"margin": 0.05, "all methods": {"on_each_member's_sign": {"agree": 3, "disagree": 0}, "on_each_pair's_order": {"agree": 3, "disagree": 0}}, "DD-RSH-CAM against HSE06": {"on_each_member's_sign": {"agree": 3, "disagree": 0}, "on_each_pair's_order": {"agree": 3, "disagree": 0}, "mean_difference": -0.0367, "mean_absolute_difference_as_percent_of_the_mean_size": 2.3, "mean_absolute_difference_in_changes_between_members_as_percent_of_their_mean_size": 8.0}, "r²SCAN+rVV10 against HSE06": {"on_each_member's_sign": {"agree": 2, "disagree": 0}, "on_each_pair's_order": {"agree": 1, "disagree": 0}, "mean_difference": -0.105, "mean_absolute_difference_as_percent_of_the_mean_size": 8.6, "mean_absolute_difference_in_changes_between_members_as_percent_of_their_mean_size": 14.6}}}, {"quantity": "the acceptor level, at which it turns negative, in eV above the valence-band top", "methods_and_checks": ["Each member is one guest atom in a supercell at one k-point, corrected for the cell's size, and usually by a larger cell in r²SCAN, which in narrow gaps has four. With VASP its structures were searched for in PBEsol and relaxed in r²SCAN, with rVV10 where that is named. The hybrids HSE06 and DD-RSH-CAM, in our DFT code, start mainly from those and from each other's, and r²SCAN's levels are set against HSE06's band edges, so the three aren't independent. Spin–orbit coupling is left out. Where an element has several sites, members may be on different ones. A value that isn't settled is left out, and the members' own records have further doubts. On 104 measured levels r²SCAN was 14% of the gap off on average, which passed our mark. It missed on 3d metals on a site and in Ge. On 105 measured levels HSE06 was 13% of the gap off on average, which passed our mark. It missed on 3d metals on a site, on interstitials and in Ge. On 98 measured levels DD-RSH-CAM was 16% of the gap off on average, which passed our mark. It missed on 3d metals on a site, on interstitials, in Ge, on single acceptors, on interstitial hydrogen and on 3d metals. The tests of the method as it's run here weren't blind: the calculation, and our rules for which values count, were refined after results on those cases had been seen, though nothing was fitted to them. In earlier blind tests against measurement, all three passed our mark on hydrogen and missed it on single donors, and r²SCAN passed it on 3d metals and missed it on single acceptors. A level in the gap is never negative, so the tally of signs says nothing here."], "members": [{"member": "WSe2 (P6_3/mmc)", "r²SCAN+rVV10": 0.79, "HSE06": 0.73, "DD-RSH-CAM": 0.75}, {"member": "WS2 (P6_3/mmc)", "r²SCAN+rVV10": 0.76, "HSE06": 0.63, "DD-RSH-CAM": 0.67}, {"member": "WO3 (P2_1/c)", "r²SCAN": 1.3, "HSE06": 1.17, "DD-RSH-CAM": 1.94}], "agreement": {"margin": 0.05, "all methods": {"on_each_member's_sign": {"agree": 3, "disagree": 0}, "on_each_pair's_order": {"agree": 2, "disagree": 0, "too_close_to_tell": 1}}, "DD-RSH-CAM against HSE06": {"on_each_member's_sign": {"agree": 3, "disagree": 0}, "on_each_pair's_order": {"agree": 3, "disagree": 0}, "mean_difference": 0.277, "mean_absolute_difference_as_percent_of_the_mean_size": 32.8, "mean_absolute_difference_in_changes_between_members_as_percent_of_their_mean_size": 138.9}, "r²SCAN+rVV10 against HSE06": {"on_each_member's_sign": {"agree": 2, "disagree": 0}, "on_each_pair's_order": {"agree": 0, "disagree": 0, "too_close_to_tell": 1}, "mean_difference": 0.095, "mean_absolute_difference_as_percent_of_the_mean_size": 14.0, "mean_absolute_difference_in_changes_between_members_as_percent_of_their_mean_size": 70.0}}}, {"quantity": "formation energy from the elements at 0 K, with the Fermi level in mid-gap, in eV", "methods_and_checks": ["The guest comes from its element at 0 K, and any atom that it replaces returns to its own, so no compound limits their chemical potentials. The Fermi level is in the middle of HSE06's gap, and each method has its own lowest charge there. The elements have r²SCAN's structures and magnetic orders in each method, but for weak moments and moves worth under 0.05 eV, and any change that r²SCAN found in a larger supercell is added in each. Unless it's noted otherwise, the r²SCAN and rev-vdW-DF2 values are VASP's, shifted by our DFT code's difference from it on single points in r²SCAN. The HSE06 value comes from the same code and supercells as its levels, with no dispersion forces. The rev-vdW-DF2 value comes from single points in VASP on r²SCAN's structures and spins, at each charge within 0.5 eV of the lowest in r²SCAN. HSE06's and rev-vdW-DF2's formation energies haven't been checked against measurements."], "members": [{"member": "WSe2 (P6_3/mmc)", "note": "The charge in mid-gap is 0 in r²SCAN+rVV10, −1 in HSE06, 0 in rev-vdW-DF2. HSE06's value rests on elemental Rh and W, and a hybrid is poorly suited to a metal with partly filled d bands.", "r²SCAN+rVV10": 2.85, "HSE06": 2.63, "rev-vdW-DF2": 2.75}, {"member": "WS2 (P6_3/mmc)", "note": "HSE06's value rests on elemental Rh and W, and a hybrid is poorly suited to a metal with partly filled d bands.", "r²SCAN+rVV10": 3.75, "HSE06": 3.51, "rev-vdW-DF2": 3.68}, {"member": "WO3 (P2_1/c)", "note": "HSE06's value rests on elemental Rh and W, and a hybrid is poorly suited to a metal with partly filled d bands. The shift of VASP's values is 0.25 eV upwards.", "r²SCAN": 8.52, "HSE06": 8.32, "rev-vdW-DF2": 8.3}], "agreement": {"margin": 0.1, "all methods": {"on_each_member's_sign": {"agree": 3, "disagree": 0}, "on_each_pair's_order": {"agree": 3, "disagree": 0}}, "rev-vdW-DF2 against HSE06": {"on_each_member's_sign": {"agree": 3, "disagree": 0}, "on_each_pair's_order": {"agree": 3, "disagree": 0}, "mean_difference": 0.09, "mean_absolute_difference_as_percent_of_the_mean_size": 2.1, "mean_absolute_difference_in_changes_between_members_as_percent_of_their_mean_size": 3.3}, "r²SCAN+rVV10 against HSE06": {"on_each_member's_sign": {"agree": 2, "disagree": 0}, "on_each_pair's_order": {"agree": 1, "disagree": 0}, "mean_difference": 0.23, "mean_absolute_difference_as_percent_of_the_mean_size": 7.5, "mean_absolute_difference_in_changes_between_members_as_percent_of_their_mean_size": 2.3}}}]}